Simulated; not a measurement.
{"formula": "KCa4(BO3)3", "space_group": "Ama2", "property": "orbital make-up of the electronic states", "method": {"name": "r²SCAN, with Löwdin's projections of the states", "program": "our DFT code", "known_error": "In our tests on 61 crystals, our DFT code and VASP agreed within 0.05 eV on a centre and 1 point on a share nine times in ten, but another choice of orbitals often changes a share by 10 to 60% of itself, and typically moves a centre by 0.1 eV, or by 0.3 for an early metal's d and 0.7 for a metal's p."}, "notes": ["Our DFT code projects the states on free atoms' orbitals, made orthogonal by Löwdin's method, and our own script averages over energy, so counts and shares are approximate.", "A shell's centre is the mean energy of the middle 80% of its filled states, over all its element's atoms, and its marks are the means around their 10% and 90% points. Its count includes its share of the bonds, so a formally empty shell has one too.", "What a shell has below the lowest energy that is counted, as in the 2s bands of N, O and F, is left out, so its count can be short.", "Energies are from the valence-band top, and states are counted down to −12 eV, or −17 for K 3p. A shell may have gaps between its marks, so its centre is a mean and needn't be a level. Weight in a distant band can pull a mark far out, and the centre too.", "The shares of the highest filled and the lowest empty state are means over any states that are degenerate with them. Those within 0.3 eV can differ, since a flatter band nearby can outweigh that state.", "The empty d shell of Ca is projected on for the shares, and not for the counts.", "The d shell of Ca is wide enough to take in part of the neighbours' states, so its weight in the filled states can be too high.", "The remaining notes are on the crystal's structure and ground state.", "The gap in r²SCAN is typically 20 to 30% too narrow, by our tests."], "caution": "Some of these results are doubtful; see the notes after them.", "structure": {"cell": {"a": 10.602, "b": 11.477, "c": 6.508}, "sites": [["K", "4b", 0.25, 0.0812, 0.0005], ["Ca", "4a", 0, 0, 0.469], ["Ca", "4b", 0.25, 0.3468, 0.2413], ["Ca", "8c", 0.0288, 0.2866, 0.6102], ["B", "4a", 0, 0, 0.8963], ["B", "4b", 0.25, 0.1211, 0.4438], ["B", "4b", 0.25, 0.3267, 0.8184], ["O", "4a", 0, 0, 0.1063], ["O", "4b", 0.25, 0.0342, 0.586], ["O", "4b", 0.25, 0.3523, 0.6134], ["O", "8c", 0.0264, 0.3983, 0.2909], ["O", "8c", 0.1376, 0.1657, 0.3636], ["O", "8c", 0.1379, 0.3087, 0.924]], "relaxed_in": "r²SCAN", "starting_structure": "a measured one from the Crystallography Open Database"}, "values": {"filled_shells": {"K 3p": {"electrons_per_atom": 5.9, "centre_eV": -12.27, "lower_mark_eV": -12.4, "upper_mark_eV": -12.1}, "B 2p": {"electrons_per_atom": 1.0, "centre_eV": -4.08, "lower_mark_eV": -4.7, "upper_mark_eV": -3.1}, "O 2p": {"electrons_per_atom": 5.1, "centre_eV": -2.42, "lower_mark_eV": -5.1, "upper_mark_eV": -0.6}}, "shares_within_0.3_eV_of_the_valence_band_top_percent": {"O 2p": 95, "Ca 3d": 4, "the rest": 1}, "shares_within_0.3_eV_of_the_conduction_band_bottom_percent": {"Ca 3d": 25, "O 2p": 3, "B 2p": 2, "the rest": 70}, "shares_of_the_highest_filled_state_percent": {"O 2p": 96, "Ca 3d": 3, "the rest": 1}, "shares_of_the_lowest_empty_state_percent": {"Ca 3d": 22, "O 2p": 1, "B 2p": 1, "the rest": 76}}, "ground_state": {"method": "r²SCAN", "program": "our DFT code", "energy_above_hull_meV_per_atom": 0, "magnetic_order": "none"}, "notes_on_the_results": {"notes": ["The highest energy at which K 3p holds most of the states is −12.12 eV, and the next band begins 5.90 eV above that.", "The rest of the states lies in shells that aren't named, such as most elements' outer s, or in no orbital, as between the atoms. At the conduction-band bottom it is so large that the named shells are a poor description. Most metals' empty p shells aren't projected on, so their neighbours' counts and shares take in part of that weight."]}, "run_times": {"this_property": ["Our DFT code, r²SCAN single point with density of states, 2 runs (34 atoms, 75 k-points, 600-point k-mesh for the density of states): 1.7 to 2.1 min each on 16 vCPUs (AMD EPYC).", "Of these, the runs added for the analysis of the shells (methods run: r²SCAN) used 34 vCPU-minutes.", "Of these, the runs added for the analysis of the band edges (methods run: r²SCAN) used 27 vCPU-minutes.", "A calculation may also rest on runs that weren't added for it."]}}